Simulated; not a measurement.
{"formula": "La2Ag3InGa4", "space_group": "P-4m2", "property": "optical response and colour of a metal", "method": {"name": "r²SCAN", "program": "dft", "known_error": "In our tests on 21 metals, its reflectance near 633 nm missed the measured one by 4 percentage points in the median, but by 19 to 28 in copper, TiN and AuAl₂, and in an earlier test by 38 in VN."}, "notes": ["The spectrum is that of independent particles, without local fields or spin–orbit coupling. The free electrons' damping isn't calculated, but taken as 0.1 eV. The transitions between bands are smeared by 0.1 eV, and their lifetimes, which would smooth peaks and dips, are left out.", "A reflectance is a flat surface's at normal incidence, and the colour is that of its mirror reflection in daylight. They and ε are means over polarisations. The film is free-standing and has that mean ε, and the sunlight is AM1.5G. The sphere is far smaller than the wavelength, and a value for a range is a mean over photon energy.", "r²SCAN puts the filled d bands of Ag too high, so any transitions from them begin too low, in a true metal by some tenths of an eV. r²SCAN misplaces the f levels of La, so the transitions from or to them are unreliable.", "The lowest plasmon is taken as the first energy at which ε₁ rises through zero with an ε₂ under 2, or under 5 if that zero is sharp. The strongest peak of energy loss can lie far higher. Over 8 eV ε₁ often grazes zero, so the plasmon can be many eV wide, and another zero could have counted. Its energy hasn't been tested against measurement."], "values": {"unscreened_plasma_energy_of_free_electrons_eV": 4.58, "least_unscreened_plasma_energy_over_polarisations_eV": 3.53, "polarisation_of_plasmon_and_onset": "across c", "lowest_plasmon_eV": 12.47, "interband_onset_eV": null, "reflectance_percent": {"450 nm": 52, "550 nm": 52, "633 nm": 56, "650 nm": 56}, "permittivity_at_633_nm": {"ε1": -3.6, "ε2": 18}, "interband_ε2": {"0.5 eV": 63, "0.75 eV": 32, "1 eV": 24, "1.25 eV": 20, "1.5 eV": 22, "2 eV": 17, "3 eV": 12, "5 eV": 6.4}, "plasmonic_quality_−ε1/ε2_at_633_nm": 0.2, "colour_CIELAB": {"L*": 78, "a*": 2, "b*": 1, "C*": 2}, "sunlight_absorbed_by_an_opaque_piece_percent": 40, "daylight_through_a_10_nm_film_percent": 27, "width_of_hyperbolic_range_eV": 0.0, "absorption_of_a_small_sphere_in_water_um2_per_um3": {"400 to 700 nm": 17, "700 to 1350 nm": 6.3}, "mean_interband_ε2_from_800_to_2500_nm": 29}, "structure": {"cell": {"a": 4.429, "c": 11.021}, "sites": [["La", "2g", 0, 0.5, 0.2584], ["Ag", "1a", 0, 0, 0], ["Ag", "2g", 0, 0.5, 0.6258], ["In", "1b", 0.5, 0.5, 0], ["Ga", "1c", 0.5, 0.5, 0.5], ["Ga", "1d", 0, 0, 0.5], ["Ga", "2g", 0, 0.5, 0.8543]], "relaxed_in": "r²SCAN", "starting_structure": "a calculated one from the Alexandria database"}, "ground_state": {"method": "r²SCAN", "program": "dft", "energy_above_hull_meV_per_atom": 42, "magnetic_order": "none"}, "notes_on_the_results": {"notes": ["The free electrons' plasma energy is 4.58 eV (5.0 across c and 3.5 along c). The plasmon is given for light polarised across c, where the crystal conducts best. With the transitions between bands, the lowest plasmon lies at 12.47 eV, where that polarisation's ε₁ rises through zero and ε₂, with the free electrons' part, is 0.63.", "For light polarised across c, the ε₂ of the transitions between bands is already over 1 at 0.3 eV, the lowest energy that is looked at, so no onset is given. A clear window, in which it stays under 1 just above the plasmon, is looked for only where the plasmon lies under 5 eV.", "At 633 nm, depending on the polarisation, it reflects 59% across c and 50% along c, a contrast of 9 points.", "The absorption of a small sphere of it in water has no strong, clear peak between 0.5 and 5 eV, but rises to 84 μm² per μm³ by 5 eV. The sphere's plasmon needs ε₁ near −3.5 and a small ε₂.", "From 2.17 eV to 3.09 eV, ε₁ is negative for one polarisation and positive for another. But to count as hyperbolic it has to be larger in size than ε₂ in both, and no such range is 0.05 eV wide. Within that stretch it comes nearest at 2.48 eV, where ε is −4.5 + 16i across c and 2.8 + 14i along c."]}, "run_times": {"this_property": ["r²SCAN single point with independent-particle optics (10 atoms, 294 k-points, 147-point k-mesh for the optics, 160 bands, k·p interpolation between the k-points): 1.8 min on 4 vCPUs (AMD EPYC)."]}}